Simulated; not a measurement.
{"series": "A film of tetragonal (P4mm) PbTiO₃ (001), 17 cation planes thick, at the polar bulk's lattice, between Co-ended CoAl(001) electrodes", "what_changes": "the film's endings", "about": "These values are gathered from the members' own records, and the series may have further members that aren't given here. A pair of members is compared in the methods that have both. The methods disagree on it if two put it in opposite orders, each by more than any stated margin, and it's otherwise too close to tell if one is within that margin. Signs are counted likewise. A percentage is null where the mean size is within the margin. Agreement between methods doesn't show that they're right.", "quantities": [{"quantity": "the electron barrier at the top electrode, with the polarisation pointing towards it, with HSE06's band edges, in eV", "methods_and_checks": ["Each is a shorted, periodic stack at 0 K, relaxed in r²SCAN+rVV10 in VASP from one domain, with interfaces that the learned potential PET-MAD proposed. The other methods are single points on that structure. The electrodes are strained onto the film, by amounts and in cells that can differ between members. An alloy is one ordered arrangement. A stack with an electrode of pure Fe, Co or Ni has collinear spin, and any other has no spin, even if it's magnetic. A barrier is the distance from the Fermi level to the film's band edge, extrapolated to its outermost cations along the straight line of the electrostatic potential at its middle's atoms, whose slope is the field. In a polar (001) fluorite that line is fitted with a tail from each face, which falls to 31% a plane, so its field is the one that the middle would have without the faces' distortions. The values with HSE06's edges are r²SCAN+rVV10's, moved by HSE06's shift of the edge in the film's bulk, so for one bulk their changes are r²SCAN+rVV10's own. These ideal interfaces miss our marks against measured ones, which are rough, oxidised and full of defects. Our 52 barriers with HSE06's edges are a mean of 0.6 eV (28%) off, counting three that we couldn't calculate as wholly wrong, and their changes between electrodes 0.47 eV (94%), with 71% of signs right. In GaN the Fermi level always came out too near the valence band, by up to 1.2 eV. In our own tests, HSE06 in the whole stack differed from its edges alone by a mean of 0.15 eV, and by up to 0.7 (25%). An electrode twice as thick moved two stacks' barriers by up to 0.07 eV (3%), and Quantum ESPRESSO matched VASP's PBEsol barriers to a mean of 0.01 eV (under 1%). Faces of nearly the same energy can have very different barriers, and the search can miss a lower one. Between HfO₂, Hf₀.₅Zr₀.₅O₂ and ZrO₂ on one electrode, beyond the usual shift between those films, 30% of the barriers differed by over 0.25 eV (14% of their mean), and the worst by 2.5 eV, which can reverse the change on switching. So such a difference may come from the face that was found, and not from the film or electrode."], "members": [{"member": "ending in PbO", "note": "It has doubts on the k-mesh and spin. "}, {"member": "ending in TiO₂", "note": "It has doubts on the k-mesh. "}]}, {"quantity": "the electron barrier at the top electrode, with the polarisation pointing towards it, in eV", "methods_and_checks": ["Each is a shorted, periodic stack at 0 K, relaxed in r²SCAN+rVV10 in VASP from one domain, with interfaces that the learned potential PET-MAD proposed. The other methods are single points on that structure. The electrodes are strained onto the film, by amounts and in cells that can differ between members. An alloy is one ordered arrangement. A stack with an electrode of pure Fe, Co or Ni has collinear spin, and any other has no spin, even if it's magnetic. A barrier is the distance from the Fermi level to the film's band edge, extrapolated to its outermost cations along the straight line of the electrostatic potential at its middle's atoms, whose slope is the field. In a polar (001) fluorite that line is fitted with a tail from each face, which falls to 31% a plane, so its field is the one that the middle would have without the faces' distortions. These ideal interfaces miss our marks against measured ones, which are rough, oxidised and full of defects. Our 52 barriers with HSE06's edges are a mean of 0.6 eV (28%) off, counting three that we couldn't calculate as wholly wrong, and their changes between electrodes 0.47 eV (94%), with 71% of signs right. In GaN the Fermi level always came out too near the valence band, by up to 1.2 eV. In our own tests, HSE06 in the whole stack differed from its edges alone by a mean of 0.15 eV, and by up to 0.7 (25%). An electrode twice as thick moved two stacks' barriers by up to 0.07 eV (3%), and Quantum ESPRESSO matched VASP's PBEsol barriers to a mean of 0.01 eV (under 1%). Faces of nearly the same energy can have very different barriers, and the search can miss a lower one. Between HfO₂, Hf₀.₅Zr₀.₅O₂ and ZrO₂ on one electrode, beyond the usual shift between those films, 30% of the barriers differed by over 0.25 eV (14% of their mean), and the worst by 2.5 eV, which can reverse the change on switching. So such a difference may come from the face that was found, and not from the film or electrode."], "members": [{"member": "ending in PbO", "note": "It has doubts on the k-mesh and spin. ", "r²SCAN+rVV10": -0.17, "PBEsol": -0.18, "LDA": -0.19, "RPBE": -0.18}, {"member": "ending in TiO₂", "note": "It has doubts on the k-mesh. ", "PBEsol": -0.27, "LDA": -0.27}]}, {"quantity": "the electron barrier at the top electrode, with the polarisation pointing away from it, with HSE06's band edges, in eV", "methods_and_checks": ["Each is a shorted, periodic stack at 0 K, relaxed in r²SCAN+rVV10 in VASP from one domain, with interfaces that the learned potential PET-MAD proposed. The other methods are single points on that structure. The electrodes are strained onto the film, by amounts and in cells that can differ between members. An alloy is one ordered arrangement. A stack with an electrode of pure Fe, Co or Ni has collinear spin, and any other has no spin, even if it's magnetic. A barrier is the distance from the Fermi level to the film's band edge, extrapolated to its outermost cations along the straight line of the electrostatic potential at its middle's atoms, whose slope is the field. In a polar (001) fluorite that line is fitted with a tail from each face, which falls to 31% a plane, so its field is the one that the middle would have without the faces' distortions. The values with HSE06's edges are r²SCAN+rVV10's, moved by HSE06's shift of the edge in the film's bulk, so for one bulk their changes are r²SCAN+rVV10's own. These ideal interfaces miss our marks against measured ones, which are rough, oxidised and full of defects. Our 52 barriers with HSE06's edges are a mean of 0.6 eV (28%) off, counting three that we couldn't calculate as wholly wrong, and their changes between electrodes 0.47 eV (94%), with 71% of signs right. In GaN the Fermi level always came out too near the valence band, by up to 1.2 eV. In our own tests, HSE06 in the whole stack differed from its edges alone by a mean of 0.15 eV, and by up to 0.7 (25%). An electrode twice as thick moved two stacks' barriers by up to 0.07 eV (3%), and Quantum ESPRESSO matched VASP's PBEsol barriers to a mean of 0.01 eV (under 1%). Faces of nearly the same energy can have very different barriers, and the search can miss a lower one. Between HfO₂, Hf₀.₅Zr₀.₅O₂ and ZrO₂ on one electrode, beyond the usual shift between those films, 30% of the barriers differed by over 0.25 eV (14% of their mean), and the worst by 2.5 eV, which can reverse the change on switching. So such a difference may come from the face that was found, and not from the film or electrode."], "members": [{"member": "ending in PbO", "note": "It has doubts on the k-mesh and spin. ", "HSE06's edges on r²SCAN+rVV10's line-up": 1.15}, {"member": "ending in TiO₂", "note": "It has doubts on the k-mesh. ", "HSE06's edges on r²SCAN+rVV10's line-up": 1.42}]}, {"quantity": "the electron barrier at the top electrode, with the polarisation pointing away from it, in eV", "methods_and_checks": ["Each is a shorted, periodic stack at 0 K, relaxed in r²SCAN+rVV10 in VASP from one domain, with interfaces that the learned potential PET-MAD proposed. The other methods are single points on that structure. The electrodes are strained onto the film, by amounts and in cells that can differ between members. An alloy is one ordered arrangement. A stack with an electrode of pure Fe, Co or Ni has collinear spin, and any other has no spin, even if it's magnetic. A barrier is the distance from the Fermi level to the film's band edge, extrapolated to its outermost cations along the straight line of the electrostatic potential at its middle's atoms, whose slope is the field. In a polar (001) fluorite that line is fitted with a tail from each face, which falls to 31% a plane, so its field is the one that the middle would have without the faces' distortions. These ideal interfaces miss our marks against measured ones, which are rough, oxidised and full of defects. Our 52 barriers with HSE06's edges are a mean of 0.6 eV (28%) off, counting three that we couldn't calculate as wholly wrong, and their changes between electrodes 0.47 eV (94%), with 71% of signs right. In GaN the Fermi level always came out too near the valence band, by up to 1.2 eV. In our own tests, HSE06 in the whole stack differed from its edges alone by a mean of 0.15 eV, and by up to 0.7 (25%). An electrode twice as thick moved two stacks' barriers by up to 0.07 eV (3%), and Quantum ESPRESSO matched VASP's PBEsol barriers to a mean of 0.01 eV (under 1%). Faces of nearly the same energy can have very different barriers, and the search can miss a lower one. Between HfO₂, Hf₀.₅Zr₀.₅O₂ and ZrO₂ on one electrode, beyond the usual shift between those films, 30% of the barriers differed by over 0.25 eV (14% of their mean), and the worst by 2.5 eV, which can reverse the change on switching. So such a difference may come from the face that was found, and not from the film or electrode."], "members": [{"member": "ending in PbO", "note": "It has doubts on the k-mesh and spin. ", "r²SCAN+rVV10": 0.63, "PBEsol": 0.55, "LDA": 0.53, "RPBE": 0.57}, {"member": "ending in TiO₂", "note": "It has doubts on the k-mesh. ", "PBEsol": 0.68, "LDA": 0.64}]}, {"quantity": "the upward polarisation in the film's middle, as a share of the bulk's at the same strain, after relaxing from the upward state", "methods_and_checks": ["Each is a shorted, periodic stack at 0 K, relaxed in r²SCAN+rVV10 in VASP from one domain, with interfaces that the learned potential PET-MAD proposed. The other methods are single points on that structure. The electrodes are strained onto the film, by amounts and in cells that can differ between members. An alloy is one ordered arrangement. A stack with an electrode of pure Fe, Co or Ni has collinear spin, and any other has no spin, even if it's magnetic. The barriers' changes on switching also miss our mark. Eight are a mean of 0.7 eV (130%) from measured ones, which is worse than guessing no change. SrRuO₃'s screening length on BaTiO₃ is 2.1 and 3.4 times two measured ones. An electrode twice as thick moved two stacks' changes by 0.05 eV (14 and 10%). Faces of nearly the same energy can have very different barriers, and the search can miss a lower one. Between HfO₂, Hf₀.₅Zr₀.₅O₂ and ZrO₂ on one electrode, beyond the usual shift between those films, 30% of the barriers differed by over 0.25 eV (14% of their mean), and the worst by 2.5 eV, which can reverse the change on switching. So such a difference may come from the face that was found, and not from the film or electrode."], "members": [{"member": "ending in PbO", "note": "It has doubts on the k-mesh and spin. "}, {"member": "ending in TiO₂", "note": "It has doubts on the k-mesh. "}]}, {"quantity": "the top electrode's electron barrier with the polarisation pointing away from it, less that with it pointing towards it, in eV", "methods_and_checks": ["Each is a shorted, periodic stack at 0 K, relaxed in r²SCAN+rVV10 in VASP from one domain, with interfaces that the learned potential PET-MAD proposed. The other methods are single points on that structure. The electrodes are strained onto the film, by amounts and in cells that can differ between members. An alloy is one ordered arrangement. A stack with an electrode of pure Fe, Co or Ni has collinear spin, and any other has no spin, even if it's magnetic. A barrier is the distance from the Fermi level to the film's band edge, extrapolated to its outermost cations along the straight line of the electrostatic potential at its middle's atoms, whose slope is the field. In a polar (001) fluorite that line is fitted with a tail from each face, which falls to 31% a plane, so its field is the one that the middle would have without the faces' distortions. A cubic electrode on a perovskite starts from one registry in both polarities, and otherwise each polarity has its own lowest interfaces. A change in their bonding can outweigh the imperfect screening, and reverse the sign. The barriers' changes on switching also miss our mark. Eight are a mean of 0.7 eV (130%) from measured ones, which is worse than guessing no change. SrRuO₃'s screening length on BaTiO₃ is 2.1 and 3.4 times two measured ones. An electrode twice as thick moved two stacks' changes by 0.05 eV (14 and 10%). Faces of nearly the same energy can have very different barriers, and the search can miss a lower one. Between HfO₂, Hf₀.₅Zr₀.₅O₂ and ZrO₂ on one electrode, beyond the usual shift between those films, 30% of the barriers differed by over 0.25 eV (14% of their mean), and the worst by 2.5 eV, which can reverse the change on switching. So such a difference may come from the face that was found, and not from the film or electrode."]}, {"quantity": "the top electrode's effective screening length, in Å", "methods_and_checks": ["Each is a shorted, periodic stack at 0 K, relaxed in r²SCAN+rVV10 in VASP from one domain, with interfaces that the learned potential PET-MAD proposed. The other methods are single points on that structure. The electrodes are strained onto the film, by amounts and in cells that can differ between members. An alloy is one ordered arrangement. A stack with an electrode of pure Fe, Co or Ni has collinear spin, and any other has no spin, even if it's magnetic. A barrier is the distance from the Fermi level to the film's band edge, extrapolated to its outermost cations along the straight line of the electrostatic potential at its middle's atoms, whose slope is the field. In a polar (001) fluorite that line is fitted with a tail from each face, which falls to 31% a plane, so its field is the one that the middle would have without the faces' distortions. The effective screening length is ε₀ times the barrier's change on switching, over the displacement field's. A cubic electrode on a perovskite starts from one registry in both polarities, and otherwise each polarity has its own lowest interfaces. A change in their bonding can outweigh the imperfect screening, and reverse the sign. The barriers' changes on switching also miss our mark. Eight are a mean of 0.7 eV (130%) from measured ones, which is worse than guessing no change. SrRuO₃'s screening length on BaTiO₃ is 2.1 and 3.4 times two measured ones. An electrode twice as thick moved two stacks' changes by 0.05 eV (14 and 10%). Faces of nearly the same energy can have very different barriers, and the search can miss a lower one. Between HfO₂, Hf₀.₅Zr₀.₅O₂ and ZrO₂ on one electrode, beyond the usual shift between those films, 30% of the barriers differed by over 0.25 eV (14% of their mean), and the worst by 2.5 eV, which can reverse the change on switching. So such a difference may come from the face that was found, and not from the film or electrode."]}, {"quantity": "the field along the polarisation, in MV/cm", "methods_and_checks": ["Each is a shorted, periodic stack at 0 K, relaxed in r²SCAN+rVV10 in VASP from one domain, with interfaces that the learned potential PET-MAD proposed. The other methods are single points on that structure. The electrodes are strained onto the film, by amounts and in cells that can differ between members. An alloy is one ordered arrangement. A stack with an electrode of pure Fe, Co or Ni has collinear spin, and any other has no spin, even if it's magnetic. A barrier is the distance from the Fermi level to the film's band edge, extrapolated to its outermost cations along the straight line of the electrostatic potential at its middle's atoms, whose slope is the field. In a polar (001) fluorite that line is fitted with a tail from each face, which falls to 31% a plane, so its field is the one that the middle would have without the faces' distortions. A cubic electrode on a perovskite starts from one registry in both polarities, and otherwise each polarity has its own lowest interfaces. A change in their bonding can outweigh the imperfect screening, and reverse the sign. The barriers' changes on switching also miss our mark. Eight are a mean of 0.7 eV (130%) from measured ones, which is worse than guessing no change. SrRuO₃'s screening length on BaTiO₃ is 2.1 and 3.4 times two measured ones. An electrode twice as thick moved two stacks' changes by 0.05 eV (14 and 10%). Faces of nearly the same energy can have very different barriers, and the search can miss a lower one. Between HfO₂, Hf₀.₅Zr₀.₅O₂ and ZrO₂ on one electrode, beyond the usual shift between those films, 30% of the barriers differed by over 0.25 eV (14% of their mean), and the worst by 2.5 eV, which can reverse the change on switching. So such a difference may come from the face that was found, and not from the film or electrode."]}]}